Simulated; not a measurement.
{"formula": "Cs2Mo2O7", "space_group": "C2/m", "property": "orbital make-up of the electronic states", "method": {"name": "r²SCAN+rVV10, with Löwdin's projections of the states", "program": "our DFT code", "known_error": "In our tests on 61 crystals, our DFT code and VASP agreed within 0.05 eV on a centre and 1 point on a share nine times in ten, but another choice of orbitals often changes a share by 10 to 60% of itself, and typically moves a centre by 0.1 eV, or by 0.3 for an early metal's d and 0.7 for a metal's p."}, "notes": ["Our DFT code projects the states on free atoms' orbitals, made orthogonal by Löwdin's method, and our own script averages over energy, so counts and shares are approximate.", "A shell's centre is the mean energy of the middle 80% of its filled states, over all its element's atoms, and its marks are the means around their 10% and 90% points. Its count includes its share of the bonds, so a formally empty shell has one too.", "What a shell has below the lowest energy that is counted, as in the 2s bands of N, O and F, is left out, so its count can be short.", "Energies are from the valence-band top, and states are counted down to −12 eV, or −17 for Cs 5p. A shell may have gaps between its marks, so its centre is a mean and needn't be a level. Weight in a distant band can pull a mark far out, and the centre too.", "The shares of the highest filled and the lowest empty state are means over any states that are degenerate with them. Those within 0.3 eV can differ, since a flatter band nearby can outweigh that state.", "The rest of the states lies in shells that aren't named, such as most elements' outer s, or in no orbital, as between the atoms. Most metals' empty p shells aren't projected on, so their neighbours' counts and shares take in part of that weight.", "The empty d shell of Cs isn't projected on, so the other atoms' shares take in part of that weight.", "These states are calculated without spin–orbit coupling, which would split Cs 5p.", "The remaining notes are on the crystal's structure and ground state.", "Another structure of this formula, in space group P2_1/c, lies 69 meV per atom below the crystal.", "In a wide-gap oxide of Ti, V, Nb, Ta, Mo or W, the gap in r²SCAN+rVV10 is typically 0 to 15% below the measured edge of absorption, by our tests."], "caution": "The crystal's structure or ground state is in some doubt; see the notes after the results.", "structure": {"cell": {"a": 8.527, "b": 9.896, "c": 5.754, "beta": 95.35}, "sites": [["Cs", "4g", 0, 0.2666, 0], ["Mo", "4i", 0.2211, 0, 0.4782], ["O", "2c", 0, 0, 0.5], ["O", "4i", 0.3199, 0, 0.7565], ["O", "8j", 0.2711, 0.1415, 0.3243]], "relaxed_in": "r²SCAN+rVV10", "starting_structure": "a calculated one from the Alexandria database"}, "values": {"filled_shells": {"Cs 5p": {"electrons_per_atom": 6.0, "centre_eV": -5.66, "lower_mark_eV": -5.9, "upper_mark_eV": -4.4}, "Mo 4d": {"electrons_per_atom": 3.5, "centre_eV": -3.33, "lower_mark_eV": -4.8, "upper_mark_eV": -2.5}, "O 2p": {"electrons_per_atom": 4.8, "centre_eV": -1.75, "lower_mark_eV": -4.1, "upper_mark_eV": -0.4}}, "shares_within_0.3_eV_of_the_valence_band_top_percent": {"O 2p": 97, "the rest": 3}, "shares_within_0.3_eV_of_the_conduction_band_bottom_percent": {"Mo 4d": 55, "O 2p": 36, "the rest": 8}, "shares_of_the_highest_filled_state_percent": {"O 2p": 97, "the rest": 3}, "shares_of_the_lowest_empty_state_percent": {"Mo 4d": 58, "O 2p": 33, "the rest": 9}}, "ground_state": {"method": "r²SCAN+rVV10", "program": "our DFT code", "energy_above_hull_meV_per_atom": 71, "magnetic_order": "none"}, "notes_on_the_results": {"notes": ["The highest energy at which Cs 5p holds most of the states is −5.28 eV, and the next band begins 0.10 eV above that.", "The remaining notes are on the crystal's structure and ground state.", "The crystal's relaxation moved far from the starting structure.", "The crystal lies 71 meV per atom above another structure of this formula, one built by analogy with a form of K₂Mo₂O₇, in space group P-1."]}, "run_times": {"this_property": ["Our DFT code, r²SCAN+rVV10 single point with density of states (11 atoms, 80 k-points, 810-point k-mesh for the density of states): 38 s on 16 vCPUs (Intel Xeon)."]}}